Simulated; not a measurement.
{"property": "binding energies and charge levels of a defect pair", "host": "silicon", "formula": "Si", "space_group": "Fd-3m", "defect": "P on a site of Si next to an interstitial Ni", "symbol": "P_Si–Ni_i", "method": "The defects' values and the gaps are calculated by DFT, and not measured. The main ones are the hybrid HSE06's, with r²SCAN's beside them where those were obtained. The program is the DFT code, a plane-wave PAW code, at 420 eV, with one mean-value k-point in each supercell. In every functional the cell is held at r²SCAN's lattice, and the host's sites and the distances between them are r²SCAN's. At each charge r²SCAN relaxed many starts in the small cell (sites, bonds made or broken, spins and random moves), and the best of those in the main cell. HSE06 then relaxed the best few at the charges that might be stable, with further starts where a carrier might settle on one atom. In the main cell the lowest states' energies add r²SCAN's change from that k-point to a 2×2×2 mesh. Charged cells have Kumagai and Oba's correction (Phys. Rev. B 89, 195205), by our own code, with the static permittivity. Band edges are the perfect crystal's in the same functional, a hybrid's from a coarse mesh plus r²SCAN's change to a fine one, and they aren't shifted to the measured gap. As a check of the size, r²SCAN's lowest structures were relaxed again in the large cell. There is no spin–orbit coupling, dispersion term or vibrational energy. Each run's spin is collinear and fixed. Open shells with no net spin were tried only on dangling bonds in a covalent crystal, or where some moments had turned over by themselves. Holes on separate anions were mostly tried only with parallel spins, so their net spin is undecided.", "known_error": "Against 60 measured levels of pairs, most of them in Si and none a deep one in an oxide, this method's HSE06 missed by 0.09 eV on average and by at most 0.42, so close levels or spins may be in the wrong order, and 14 of the 60 came out metastable or at or beyond a band's edge. Against 18 measured binding energies HSE06 missed by 0.21 eV on average and by at most 0.74, nearly always binding too strongly. Other functionals' values weren't checked against measurements. Levels in wide-gap oxides and nitrides are probably less sure, since they move with the share of exact exchange. The large cell moved about 95% of r²SCAN's levels and bindings by 0.09 eV or less, though it tends to move a layered host's further. Searching 61 defects again, with three times the random moves, found a lower state in HSE06 for 5 of them, by 0.2 to 0.5 eV, and at 7 of 183 stable charges.", "definitions": "The two parts are nearest neighbours of their kinds of site, and an interstitial lies beside its partner or on an atom beside it. A binding energy is the separate parts' energy less the pair's, so it's positive where they attract. At a fixed charge the parts share it in the cheapest way that their counted states allow, which may leave a hole (h⁺) or an electron (e⁻) to the crystal. At a given Fermi level each has its own stable charge, and electrons come and go at that level. A neutral defect is the lowest of its neutral state and its charged ones with their carriers given to the crystal, at the band's edge or self-trapped. Each charge has the lowest sites, shape and spin that were found for it, so a level may join states on unlike sites. Levels are thermodynamic. Stable charges, structures and unlabelled values are HSE06's. A level at or just beyond an edge is of a localised state, and may lie inside the real gap, above all where HSE06's is too narrow. Another functional's values are for the same charges, from its own valence band, and may lie outside its own gap. They're left out where no such state was obtained in it, or its lowest isn't counted. A state isn't counted if a carrier has over 30% of its weight spread on the far half of the atoms, so shallow, hydrogen-like levels are missing, and such a donor or acceptor shows as charged across the gap. Nor is one in which the host breaks down at an extreme charge, by joining its anions with more holes than the parts bring or by further atoms leaving their sites, though most that have a milder charge's shape do count, as do most pairs with v_O at +2. Such states weren't searched in full. A state's energy is its cell's less the perfect cell's, with its electrons exchanged at the valence band's top and no reservoir for its atoms. Its nearest atoms are in Å from its middle. An atom's moment is the spin in its share of the cell, which can be a neighbour's dangling bond's. A small v is a vacancy.", "notes_with_values_in_HSE06_unless_they_name_another_method": [], "band_gap_eV": {"HSE06": 1.14, "r2SCAN": 0.77}, "binding_energies": {"at_fixed_charge": [{"reaction": "P_Si(+1) + Ni_i(0) → P_Si–Ni_i(+1)", "binding_eV": {"HSE06": -0.04, "r2SCAN": -0.05, "r2SCAN_in_the_large_cell": -0.05}}, {"reaction": "P_Si(+1) + Ni_i(0) + e⁻ → P_Si–Ni_i(0)", "binding_eV": {"HSE06": -0.01}}], "by_fermi_level_in_HSE06": [{"fermi_level": "the valence band's top", "reaction": "P_Si(+1) + Ni_i(0) → P_Si–Ni_i(+1)", "binding_eV": {"HSE06": -0.04}}, {"fermi_level": "mid-gap", "reaction": "P_Si(+1) + Ni_i(0) → P_Si–Ni_i(+1)", "binding_eV": {"HSE06": -0.04}}, {"fermi_level": "the conduction band's bottom", "reaction": "P_Si(+1) + Ni_i(0) + e⁻ → P_Si–Ni_i(0)", "binding_eV": {"HSE06": -0.01}}], "between_neutral_defects_in_HSE06": {"binding_eV": {"HSE06": -0.01}, "with_their_carriers_in_the_crystal": ["P_Si(+1)"]}}, "stable_charges_in_HSE06": [1, 0], "charge_transition_levels": [{"transition": "(+1/0)", "above_valence_band_eV": {"HSE06": 1.12, "r2SCAN": 0.76, "r2SCAN_in_the_large_cell": 0.74}, "below_conduction_band_in_HSE06_eV": 0.03}], "parts_alone": {"P_Si": {"stable_charges_in_HSE06": [1], "charge_transition_levels": []}, "Ni_i": {"stable_charges_in_HSE06": [0], "charge_transition_levels": [], "levels_at_or_just_beyond_an_edge_in_HSE06": [{"transition": "(+1/0)", "above_valence_band_eV": {"HSE06": -0.02}, "below_conduction_band_in_HSE06_eV": 1.16}]}}, "states": [{"method": "HSE06, with r²SCAN's change to the finer mesh in its energy", "charge": 1, "stable_for_fermi_levels_eV": [0.0, 1.12], "net_spin_μB": 0, "structure": "One Ni lies between the sites, with 1 P at 2.23 Å and 5 Si at 2.27 to 2.38 Å. One P lies on a 4-fold site of Si, with 1 Ni at 2.23 Å and 4 Si at 2.32 to 2.43 Å. Those two atoms are 2.23 Å apart.", "energy_eV": {"HSE06": -5957.606}, "of_which_Kumagai_Oba_correction_eV": 0.158, "nearest_atoms": ["Ni 0.28 1.04 -0.28", "P -0.28 -1.04 0.28", "Si 1.10 0.35 1.72", "Si -1.72 0.35 -1.10", "Si 1.07 -2.37 -1.07", "Si -1.65 -2.34 1.65", "Si 2.48 1.73 0.28", "Si -0.28 1.73 -2.48", "Si 1.09 3.13 -1.09"]}, {"method": "HSE06, with r²SCAN's change to the finer mesh in its energy", "charge": 0, "stable_for_fermi_levels_eV": [1.12, 1.14], "net_spin_μB": 1, "structure": "One Ni lies between the sites, with 1 P at 2.24 Å and 5 Si at 2.26 to 2.37 Å. One P lies on a 4-fold site of Si, with 1 Ni at 2.24 Å and 4 Si at 2.33 to 2.44 Å. Those two atoms are 2.24 Å apart. No atom near it has a moment of 0.1 μB.", "energy_eV": {"HSE06": -5956.489}, "of_which_Kumagai_Oba_correction_eV": 0, "nearest_atoms": ["Ni -0.26 -0.26 1.06", "P 0.26 0.26 -1.06", "Si -1.10 1.71 0.34", "Si 1.72 -1.10 0.34", "Si -1.08 -1.08 -2.41", "Si 1.63 1.63 -2.35", "Si -1.08 -1.08 3.11", "Si -2.48 0.27 1.70", "Si 0.27 -2.48 1.70"], "next_state_found": {"method": "HSE06, with r²SCAN's change to the finer mesh in its energy", "higher_by_eV": {"HSE06": 0.1}, "net_spin_μB": 1, "structure": "One Ni lies between the sites, with 1 P at 2.22 Å and 9 Si at 2.44 to 2.90 Å. One P lies on a 4-fold site of Si, with 1 Ni at 2.22 Å and 4 Si at 2.34 to 2.35 Å. Those two atoms are 2.22 Å apart. No atom near it has a moment of 0.1 μB."}}, {"method": "HSE06, with r²SCAN's change to the finer mesh in its energy", "charge": -1, "stable_for_fermi_levels_eV": null, "net_spin_μB": 0, "structure": "One Ni lies between the sites, with 1 P at 2.26 Å and 6 Si at 2.31 to 2.89 Å. One P lies on a 4-fold site of Si, with 1 Ni at 2.26 Å and 4 Si at 2.32 to 2.38 Å. Those two atoms are 2.26 Å apart.", "energy_eV": {"HSE06": -5955.145}, "of_which_Kumagai_Oba_correction_eV": 0.01}], "search": {"charges_tried": [-3, -2, -1, 0, 1, 2, 3], "r2SCAN_relaxations_in_the_small_cell": 385, "r2SCAN_relaxations_in_the_main_cell": 20, "HSE06_relaxations": 5}, "host_crystal": {"lattice": "relaxed in r²SCAN", "primitive_cell_Å": ["0.0000 2.7221 -2.7221", "-2.7221 -2.7221 0.0000", "0.0000 2.7221 2.7221"], "atoms_Å": ["Si -2.0415 0.6805 -2.0416", "Si -0.6805 2.0416 2.0416"], "static_permittivity_in_r2SCAN_xx_yy_zz": [11.7, 11.7, 11.7], "supercells": {"small": {"atoms": 64, "nearest_image_Å": 10.9}, "main": {"atoms": 216, "nearest_image_Å": 16.3, "matrix": [[-3, -6, -3], [-3, 0, 3], [-3, 0, -3]], "k_point": [0.23, -0.23, -0.25]}, "large": {"atoms": 512, "nearest_image_Å": 21.8}}}, "run_times": ["search of many r²SCAN relaxations, four at a time, in the small cell, 12 runs (64 to 65 atoms): 615 to 1,842 s each on 16 vCPUs (AMD EPYC, Intel Xeon).", "r²SCAN relaxation, in the main cell, 21 runs: 70 to 452 s each on 8 vCPUs (AMD EPYC, Intel Xeon).", "HSE06 band edges, in the primitive cell (2 atoms): 7 s on 32 vCPUs (AMD EPYC).", "r²SCAN band edges, in the primitive cell, 2 runs (2 atoms): 6 to 14 s each on 32 vCPUs (AMD EPYC).", "HSE06 relaxation, in the main cell, 6 runs: 7 to 18 s each on one H100.", "r²SCAN single point, in the main cell on 2×2×2 k-points, 10 runs: 87 to 311 s each on 16 vCPUs (AMD EPYC).", "r²SCAN single point, in the main cell, 5 runs: 62 to 194 s each on 8 vCPUs (AMD EPYC).", "r²SCAN relaxation, in the large cell: 113 s on 32 vCPUs (AMD EPYC).", "r²SCAN relaxation, in the large cell, 3 runs: 11 to 17 s each on one H100."]}